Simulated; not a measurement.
{"formula": "YCo2SiP", "space_group": "I4mm", "property": "electric field gradients and quadrupole couplings", "method": {"name": "r²SCAN", "program": "dft", "known_error": "In our tests on 74 crystals, none a known magnet or with a U, 83 quadrupole couplings lay typically 10% from the measured ones, but small ones can be far off, and in four salts with nearly degenerate d orbitals Fe's Mössbauer splittings were mostly 1.6 to 3 times too large."}, "notes": ["The gradients are for atoms at rest. Vzz is the tensor's principal value of largest size. A coupling is the size of eQVzz/h, for the isotope's tabulated quadrupole moment Q (Stone, IAEA, INDC(NDS)-0833, 2021).", "The gradients are those of the magnetic state, whose order, uneven filling of the orbitals or slight distortion can give a site a gradient or an asymmetry that the structure's symmetry forbids. Where it makes a site's atoms differ, the largest is given. An NQR line leaves out the hyperfine field of that order, which would split it.", "The remaining notes are on the crystal's structure and ground state.", "r²SCAN puts the magnetic metals Cr, Fe and Co too low in energy beside many of their compounds, so one that has been made can seem unstable, most of all where that element is among its competing phases.", "r²SCAN can give a metal moments that are too large, or that the real one lacks, and can choose the wrong order."], "caution": "Some of these results are doubtful; see the notes after them.", "structure": {"cell": {"a": 3.881, "c": 9.376}, "sites": [["Y", "2a", 0, 0, 0], ["Co", "4b", 0, 0.5, 0.2459], ["Si", "2a", 0, 0, 0.3689], ["P", "2a", 0, 0, 0.6295]], "relaxed_in": "r²SCAN", "starting_structure": "a calculated one from the Open Quantum Materials Database"}, "values": {"sites": {"Y": {"Vzz_1e21_V_per_m2": -3.01, "asymmetry": 0.0}, "Co": {"Vzz_1e21_V_per_m2": -2.21, "asymmetry": 0.15, "Vzz_axis": "along c", "isotope": "59Co", "quadrupole_coupling_size_MHz": 22.5, "highest_NQR_line_MHz": 4.8}, "Si": {"Vzz_1e21_V_per_m2": 3.49, "asymmetry": 0.0}, "P": {"Vzz_1e21_V_per_m2": 3.73, "asymmetry": 0.0}}}, "ground_state": {"method": "r²SCAN", "program": "dft", "energy_above_hull_meV_per_atom": 16, "magnetic_order": "ferromagnetic"}, "notes_on_the_results": {"notes": ["By Löwdin's projections, Co's d orbitals hold 8.02 electrons, and dxy + dx²−y² − (dxz + dyz)/2 − dz² is −0.13, with z along the axis of Vzz. These counts move charge from anions to cations, so they compare only between sites with like neighbours, and to about 0.03 electron. A positive imbalance makes Vzz more positive, but uneven p orbitals, which aren't counted, often outweigh it.", "At Y, Si and P, a coarser mesh of k-points may change the gradient by up to a quarter, or by 0.04 × 10²¹ V/m² where it is small."]}, "run_times": {"this_property": ["r²SCAN single point with electric field gradients, 2 runs (5 atoms, spin-polarised): 31 s (3,087 k-points) and 55 s (5,400 k-points) on 16 vCPUs (AMD EPYC).", "r²SCAN single point (5 atoms, 1,728 k-points, spin-polarised): 64 s on 4 vCPUs (AMD EPYC).", "Together these used 27 vCPU-minutes."]}}